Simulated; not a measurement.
{"material": "amorphous TeO₂", "defect": "interstitial Cl", "method": "These results are calculated by density functional theory, in the hybrid HSE06 unless a key names another functional. The film is modelled by 6 periodic cells, with no surface, which were chosen from 8 for a low energy and a wide gap. First the learned potential PET-MAD-S 1.6 quenched them from the melt at about 50 K/ps, with springs to keep hot anions from pairing. r²SCAN then aged each by keeping whichever of over 100 local disturbances lowered it, and r²SCAN+rVV10 relaxed it to zero stress. Plain r²SCAN then relaxed its atoms once more. Each site is a random hollow of a cell. The film only relaxes about the defect, and isn't melted or annealed with it, so an impurity that was there during growth may be bonded otherwise. The search can move the defect by a bond or more, and to another place at each charge. Our plane-wave PAW DFT code relaxed each charge at fixed volume and spin, first in r²SCAN (500 eV) from distorted starts and from the neighbouring charges' structures, and then in HSE06 (450 eV) from the best of those, at Γ. Spin–orbit coupling and zero-point motion are left out. Charged cells have Kumagai and Oba's correction, and vertical levels that of Gake et al., both in our own code, with the film's dielectric constants from perturbation theory in r²SCAN, at Γ in one to three of its cells.", "known_error": "In our tests, mostly on vacancies, H and main-group guests in oxides and nitrides, a site's thermodynamic level in HSE06 moved by 0.05 eV in VASP at the same structures (root mean square), by 0.2 in a cell four times as large, and by 0.2 with 60% more starts, which moved a mean of six sites by 0.1. Most hardly moved, and a few by 1 eV or more. Those starts moved HSE06's vertical levels by 0.4 eV, and formation energies in both HSE06 and r²SCAN by 0.2, apart from two sites in Si₃N₄. Where we compared them, HSE06's gaps of such cells lay from about 1.5 eV under measured ones (SiO₂ and AlN) to about 1 over (Nb₂O₅), so whether a level near an edge is in a real film's gap isn't settled.", "check_against_measurements": "In HSE06, eleven vertical levels in amorphous oxides were 0.9 eV from measured absorption, photoemission and detrapping energies (root mean square), which misses our bar of 0.6, though an absorption also has the attraction that these leave out. The error in a change was 1.2 eV, against 2.1 for predicting none. HSE06's thermodynamic levels in two silicate glasses failed against redox potentials in melts: under 80% of pairs were in order, and changes were worse than predicting none. A melt compensates each charge and these cells don't, and the errors follow the defect's charge, by about 1 eV for each unit.", "definitions": "A level is the Fermi level at which two relaxed charges are equal in energy, whatever barrier lies between them. A vertical level keeps the atoms of its first charge, and has no attraction between electron and hole. Each method's edges are its own highest filled and lowest empty levels of the same cell with nothing added. They can be tail states, and they and the film's own traps can lie on the miscoordinated atoms that a fast quench leaves. U is the level at which a charge gains an electron less that at which it loses one. It is given only at sites where every carrier is on or beside the defect, so its mean needn't be the difference of the mean levels. A carrier counts as spread if under about half of it lies in a sphere of 15 atoms' volume. So small a cell can't hold a shallow, hydrogen-like state. A state with no unpaired electron is spin-restricted. Each method has its own state of each charge, which is the lowest that it found, except that one with a spread carrier has to be 0.7 eV lower to count, and one with a carrier trapped elsewhere 0.5 eV. Charges that weren't tried can be lower, as the film itself can trap further carriers. A bond is any contact within 0.45 Å of the covalent radii's sum that no third atom bridges at over 80°. Formation energies have the Fermi level at the method's own valence edge, and exchange atoms with Cl₂ molecules. They leave out what the glass itself gained, where undoing the defect shows a gain. An atom's spin or share is that in its Voronoi cell.", "charges_tried": ["+1", "0", "−1"], "site": "5 of 6", "place_angstrom": [5.94, 8.41, 9.63], "the_host_cells_atoms_by_number_of_bonds_in_r2scan": {"O": {"1": 1, "2": 65, "3": 2}, "Te": {"3": 4, "4": 25, "5": 5}}, "structure_before_relaxing_made_from_the_r2scan_host": {"lattice_angstrom": [[12.574, 0.032, -0.291], [0.032, 11.665, -0.038], [-0.258, -0.028, 11.181]], "positions_angstrom": {"O1": [0.52, 10.68, 10.92], "O2": [9.91, 9.44, 11.04], "O3": [12.0, 6.35, 7.0], "O4": [8.89, 9.52, 8.34], "O5": [4.93, 3.18, 3.25], "O6": [6.46, -0.12, 7.55], "O7": [4.6, 9.56, 8.52], "O8": [0.68, 1.21, 1.85], "O9": [9.01, 0.64, 2.84], "O10": [11.09, 11.69, 1.12], "O11": [9.61, 11.72, 9.86], "O12": [6.36, 7.55, 6.19], "O13": [-0.22, 10.76, 5.29], "O14": [4.66, 12.08, 9.46], "O15": [1.42, 6.63, 9.07], "O16": [10.98, 7.54, 3.97], "O17": [11.36, 1.47, 5.53], "O18": [5.61, 6.87, 1.09], "O19": [7.03, 4.69, 2.58], "O20": [1.68, 0.6, 4.21], "O21": [7.21, 0.38, 4.92], "O22": [8.12, 9.42, 5.86], "O23": [4.59, 0.65, 3.87], "O24": [3.28, 0.11, 6.55], "O25": [2.53, 8.53, 4.22], "O26": [6.28, 4.88, 5.24], "O27": [0.02, 3.37, 7.54], "O28": [4.79, 9.3, 2.68], "O29": [5.61, 9.98, 0.07], "O30": [5.69, 5.47, 7.79], "O31": [7.09, 2.93, 7.93], "O32": [1.32, 0.84, 9.11], "O33": [3.72, 7.37, 7.41], "O34": [8.34, 7.42, 3.87], "O35": [7.58, 5.13, 9.59], "O36": [7.89, 8.66, 1.48], "O37": [6.65, 11.11, 2.4], "O38": [5.49, 1.29, 0.87], "O39": [0.52, 7.61, 2.52], "O40": [2.51, 8.98, 1.06], "O41": [3.1, 2.18, 10.62], "O42": [5.11, 4.01, 11.7], "O43": [0.84, 6.34, 4.96], "O44": [9.68, 4.63, 2.77], "O45": [0.65, 10.22, 2.67], "O46": [10.0, 9.7, 2.61], "O47": [5.34, 10.16, 5.55], "O48": [10.81, 9.16, 6.41], "O49": [1.93, 9.74, 8.71], "O50": [10.05, 4.81, 7.82], "O51": [2.04, 5.76, 11.63], "O52": [7.14, 1.06, 10.08], "O53": [2.51, 4.11, 2.59], "O54": [10.71, 2.78, 1.19], "O55": [10.77, 4.08, 5.16], "O56": [1.33, 8.16, 6.81], "O57": [4.98, 7.26, 4.18], "O58": [8.3, 6.22, 0.66], "O59": [10.3, 7.45, 8.75], "O60": [10.53, 5.27, -0.52], "O61": [3.19, 4.52, 9.29], "O62": [9.31, 2.81, 9.74], "O63": [8.18, 2.91, 4.42], "O64": [10.93, 11.56, 7.61], "O65": [2.87, 2.57, 7.71], "O66": [3.0, 2.61, 5.1], "O67": [12.52, 3.76, 3.04], "O68": [0.62, 3.38, 0.46], "Te69": [6.67, 8.85, 4.73], "Te70": [9.38, 10.82, 1.13], "Te71": [9.65, 7.74, 2.56], "Te72": [0.66, 9.06, 1.11], "Te73": [5.09, 2.16, 10.44], "Te74": [8.06, 4.77, 4.2], "Te75": [10.74, 3.15, 3.32], "Te76": [2.0, 1.42, 6.29], "Te77": [3.09, 9.16, 7.18], "Te78": [2.12, -0.57, 10.08], "Te79": [0.92, 4.69, 1.84], "Te80": [2.96, 6.22, 10.08], "Te81": [5.95, 10.69, 9.18], "Te82": [5.45, 0.39, 5.89], "Te83": [9.3, 8.22, 6.93], "Te84": [7.28, 1.23, 3.2], "Te85": [7.06, 7.59, 0.18], "Te86": [10.67, 11.23, 5.78], "Te87": [1.27, 6.26, 6.94], "Te88": [11.96, 1.75, 0.25], "Te89": [10.88, 2.98, 6.72], "Te90": [5.0, 6.13, 6.02], "Te91": [8.67, 4.44, 11.09], "Te92": [3.6, 7.85, 2.86], "Te93": [8.45, 1.45, 8.8], "Te94": [0.02, 11.86, 3.44], "Te95": [11.26, 5.83, 8.82], "Te96": [3.37, 2.03, 3.28], "Te97": [0.31, 8.09, 4.4], "Te98": [7.46, 4.74, 7.73], "Te99": [5.14, 4.82, 2.17], "Te100": [10.5, 10.14, 9.27], "Te101": [1.91, 2.93, 9.31], "Te102": [4.96, 10.93, 1.55], "Cl103": [5.94, 8.41, 9.63]}}, "gap_in_hse06_ev": 3.88, "gap_in_r2scan_ev": 3.06, "levels": [{"charges": "+1/0", "above_valence_edge_in_hse06_ev": 1.6, "below_conduction_edge_in_hse06_ev": 2.28, "above_valence_edge_in_r2scan_ev": 1.04}, {"charges": "0/−1", "above_valence_edge_in_hse06_ev": 0.73, "below_conduction_edge_in_hse06_ev": 3.15, "above_valence_edge_in_r2scan_ev": 0.36}, {"charges": "+1/−1", "above_valence_edge_in_hse06_ev": 1.16, "below_conduction_edge_in_hse06_ev": 2.71, "above_valence_edge_in_r2scan_ev": 0.7}], "vertical_levels": [{"from_charge": "+1", "to_charge": "0", "above_valence_edge_in_hse06_ev": 3.24, "below_conduction_edge_in_hse06_ev": 0.64}, {"from_charge": "0", "to_charge": "+1", "above_valence_edge_in_hse06_ev": 0.2, "below_conduction_edge_in_hse06_ev": 3.68}, {"from_charge": "0", "to_charge": "−1", "above_valence_edge_in_hse06_ev": 2.07, "below_conduction_edge_in_hse06_ev": 1.81}], "u_by_charge_in_hse06_ev": {"0": -0.87}, "states_in_hse06": [{"charge": "+1", "unpaired_electrons": 0, "carriers": "on or beside the defect", "lowest_of_the_charges_tried_at_fermi_levels": "below 1.16 eV", "formation_energy_in_hse06_ev": -0.6, "formation_energy_in_r2scan_ev": -0.43, "correction_included_in_hse06_ev": 0.15, "bonds_of_the_added_Cl": "Te at 2.34 Å", "other_minima": [{"uncorrected_energy_over_this_in_hse06_ev": 0.48, "unpaired_electrons": 0}, {"uncorrected_energy_over_this_in_hse06_ev": 0.82, "unpaired_electrons": 2, "carriers": "some trapped elsewhere in the film"}], "unpaired_electrons_tried_in_either_method": [0, 2], "starts": {"HSE06": 3, "r²SCAN": 16}, "largest_force_ev_per_angstrom": 0.049, "relaxed_positions_of_atoms_that_moved_over_0.15_angstrom": {"O4": [8.95, 9.7, 8.25], "O5": [4.91, 2.95, 3.21], "O6": [6.29, 0.07, 7.4], "O7": [4.48, 9.81, 8.49], "O9": [9.17, 0.49, 2.98], "O12": [6.33, 7.39, 6.21], "O14": [4.68, 12.13, 9.6], "O15": [1.34, 6.46, 9.06], "O16": [10.83, 7.39, 3.97], "O18": [5.4, 6.97, 1.19], "O19": [7.1, 4.49, 2.51], "O22": [8.03, 9.3, 5.79], "O23": [4.38, 0.38, 3.41], "O25": [2.27, 8.53, 4.17], "O26": [6.03, 5.04, 4.73], "O27": [0.27, 3.39, 7.37], "O28": [4.63, 9.36, 2.79], "O29": [5.95, 9.53, 0.22], "O30": [5.78, 5.06, 7.5], "O31": [7.74, 3.04, 7.5], "O32": [1.5, 0.73, 9.08], "O33": [3.67, 7.33, 7.67], "O34": [8.28, 6.92, 3.57], "O35": [7.41, 4.8, 9.56], "O36": [8.01, 8.65, 1.6], "O37": [6.7, 11.0, 2.51], "O38": [5.65, 1.3, 0.92], "O39": [0.29, 7.66, 2.53], "O40": [2.43, 8.88, 1.19], "O42": [4.99, 3.99, 11.8], "O46": [10.13, 9.51, 2.54], "O49": [1.88, 9.6, 8.77], "O50": [9.95, 4.88, 7.99], "O52": [7.16, 1.12, 9.78], "O57": [4.73, 7.48, 4.4], "O58": [8.0, 6.35, 0.52], "O59": [10.35, 7.61, 8.75], "O60": [10.34, 5.49, -0.49], "O62": [9.34, 2.85, 9.93], "O63": [8.35, 2.83, 4.22], "O64": [11.08, 11.52, 7.61], "O66": [3.14, 2.43, 5.05], "Te69": [6.49, 8.67, 4.73], "Te71": [9.7, 7.54, 2.44], "Te73": [5.1, 2.25, 10.58], "Te77": [3.02, 9.03, 7.25], "Te78": [2.21, -0.69, 10.07], "Te81": [5.93, 10.86, 9.04], "Te82": [5.43, 0.28, 5.72], "Te84": [7.52, 1.27, 3.26], "Te85": [6.81, 7.83, 0.47], "Te89": [11.1, 2.97, 6.71], "Te90": [4.98, 5.98, 6.0], "Te91": [8.55, 4.54, 11.08], "Te92": [3.44, 7.89, 2.91], "Te93": [8.65, 1.55, 8.79], "Te95": [11.18, 5.95, 8.9], "Te96": [3.23, 1.95, 3.17], "Te97": [0.16, 8.04, 4.42], "Te98": [7.71, 4.87, 7.69], "Te99": [5.17, 4.65, 2.36], "Te102": [5.06, 10.93, 1.69], "Cl103": [6.6, 7.69, 9.31]}}, {"charge": "0", "unpaired_electrons": 1, "carriers": "on or beside the defect", "formation_energy_in_hse06_ev": 1.0, "formation_energy_in_r2scan_ev": 0.6, "bonds_of_the_added_Cl": "Te at 2.66 Å", "atoms_with_most_spin": [{"atom": "Cl103", "spin": 0.28}, {"atom": "Te85", "spin": 0.22, "from_the_added_atom_angstrom": 2.7, "bonds": "O at 1.84, O at 1.86, O at 1.92, O at 2.26, Cl at 2.66 Å"}, {"atom": "O18", "spin": 0.14, "from_the_added_atom_angstrom": 4.0, "bonds": "Te at 1.84, Te at 2.47 Å"}], "unpaired_electrons_tried_in_either_method": [1], "starts": {"HSE06": 1, "r²SCAN": 18}, "largest_force_ev_per_angstrom": 0.049, "relaxed_positions_of_atoms_that_moved_over_0.15_angstrom": {"O1": [0.68, 10.75, 10.99], "O4": [9.01, 9.8, 8.23], "O5": [4.95, 3.0, 3.22], "O7": [4.52, 9.76, 8.53], "O9": [9.12, 0.51, 2.95], "O11": [9.75, 11.83, 9.86], "O16": [10.87, 7.4, 3.94], "O18": [5.48, 6.93, 1.31], "O19": [7.09, 4.55, 2.5], "O22": [8.01, 9.34, 5.8], "O23": [4.5, 0.51, 3.82], "O25": [2.28, 8.57, 4.15], "O26": [6.03, 5.06, 4.74], "O27": [0.23, 3.44, 7.4], "O28": [4.65, 9.35, 2.76], "O29": [5.78, 9.71, 0.21], "O30": [5.76, 5.08, 7.5], "O31": [7.75, 3.08, 7.51], "O32": [1.47, 0.78, 9.09], "O33": [3.68, 7.35, 7.65], "O34": [8.31, 6.97, 3.61], "O35": [7.42, 4.77, 9.59], "O38": [5.68, 1.23, 0.81], "O39": [0.32, 7.69, 2.51], "O46": [10.09, 9.54, 2.55], "O48": [10.71, 9.2, 6.26], "O50": [9.95, 4.96, 7.95], "O52": [7.2, 1.2, 9.81], "O57": [4.72, 7.51, 4.4], "O58": [8.08, 6.26, 0.55], "O59": [10.38, 7.67, 8.75], "O60": [10.39, 5.47, -0.5], "O62": [9.44, 2.87, 9.84], "O63": [8.3, 2.85, 4.2], "O64": [11.16, 11.53, 7.6], "Te69": [6.48, 8.75, 4.73], "Te71": [9.69, 7.56, 2.44], "Te81": [5.99, 10.82, 9.04], "Te84": [7.45, 1.27, 3.2], "Te85": [6.86, 7.73, 0.39], "Te89": [11.08, 3.0, 6.71], "Te92": [3.45, 7.89, 2.91], "Te93": [8.67, 1.58, 8.75], "Te95": [11.2, 5.99, 8.89], "Te98": [7.69, 4.91, 7.72], "Te99": [5.16, 4.7, 2.31], "Te102": [5.09, 10.85, 1.57], "Cl103": [6.97, 7.74, 8.94]}}, {"charge": "−1", "unpaired_electrons": 0, "lowest_of_the_charges_tried_at_fermi_levels": "above 1.16 eV", "formation_energy_in_hse06_ev": 1.73, "formation_energy_in_r2scan_ev": 0.96, "correction_included_in_hse06_ev": -0.05, "bonds_of_the_added_Cl": "Te at 2.66 Å", "unpaired_electrons_tried_in_either_method": [0], "starts": {"HSE06": 1, "r²SCAN": 10}, "largest_force_ev_per_angstrom": 0.036, "relaxed_positions_of_atoms_that_moved_over_0.15_angstrom": {"O1": [0.64, 10.76, 10.98], "O4": [9.11, 9.79, 8.21], "O5": [4.93, 3.01, 3.22], "O11": [9.74, 11.83, 9.87], "O12": [6.39, 7.36, 6.09], "O18": [5.63, 6.79, 1.54], "O19": [7.03, 4.53, 2.54], "O25": [2.41, 8.62, 4.15], "O26": [6.06, 4.88, 4.93], "O27": [0.13, 3.43, 7.46], "O30": [5.68, 5.18, 7.62], "O31": [7.54, 3.03, 7.66], "O33": [3.73, 7.35, 7.6], "O35": [7.41, 4.78, 9.66], "O42": [4.96, 4.07, 11.77], "O50": [9.95, 4.99, 7.9], "O52": [7.2, 1.26, 10.01], "O57": [4.81, 7.41, 4.3], "O59": [10.51, 7.66, 8.76], "O60": [10.43, 5.43, -0.53], "O62": [9.45, 2.88, 9.77], "O64": [11.14, 11.62, 7.6], "Te85": [6.88, 7.53, 0.37], "Te93": [8.55, 1.58, 8.78], "Te98": [7.59, 4.9, 7.78], "Te99": [5.12, 4.75, 2.31], "Te100": [10.64, 10.28, 9.26], "Cl103": [7.4, 7.63, 8.72]}}]}